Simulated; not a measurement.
{"material": "amorphous Hf₅₈La₂₃Ta₁₉ oxide", "nominal_atomic_percent": {"Hf": 19.46, "La": 7.72, "O": 66.44, "Ta": 6.38}, "how_its_cells_were_made": "The learned potential PET-MAD-S 1.6 cooled 6 melts of about 99 atoms (starting temperature 4300 to 4500 K) at 95 to 99 K/ps, with its pressure corrected to DFT's, to 45% of their starting temperature, and then to 300 K in a few ps. VASP, in r²SCAN+rVV10 without spin, then relaxed each glass's atoms and volume at 0 K. Springs kept the hot anions from pairing. So fast a quench leaves more disorder than a real glass has, and the composition may really crystallise or unmix.", "cell": "Number 1 of 6. One cell's values scatter about the glass's.", "atoms_in_the_cell": {"Hf": 19, "La": 8, "O": 65, "Ta": 6}, "structure": {"method": "A learned potential's quench, last relaxed in r²SCAN+rVV10 by our DFT code.", "cubic_cell_side_angstrom": 10.875, "positions_angstrom": {"Hf": [[3.07, 6.55, 9.14], [0.92, 1.54, 1.48], [2.85, 4.01, 2.91], [8.74, 7.23, 3.46], [8.01, 4.88, 1.59], [7.91, 1.94, 3.0], [1.64, 1.26, 4.73], [9.15, 0.88, 6.31], [8.4, 8.49, 10.74], [0.04, 5.76, 0.53], [7.89, 5.75, 9.36], [1.97, 3.61, 10.25], [10.77, 4.47, 3.61], [3.04, 6.34, 5.28], [5.9, 4.39, 4.35], [9.68, 10.25, 2.79], [1.07, 1.28, 8.05], [6.26, 6.63, 6.82], [9.16, 4.75, 6.34]], "La": [[9.1, 2.29, 10.21], [10.2, 8.07, 7.14], [1.88, 8.54, 2.94], [5.03, 6.9, 1.42], [6.74, 10.04, 8.03], [3.34, 9.33, 7.0], [5.25, 3.36, 0.09], [0.82, 9.02, 10.28]], "O": [[3.17, 6.45, 3.29], [6.72, 2.65, 9.32], [4.73, 1.02, 0.82], [7.35, 1.21, 7.36], [5.06, 8.51, 3.37], [3.22, 0.07, 4.9], [0.91, 7.5, 1.13], [2.16, 8.09, 5.35], [7.39, 2.94, 1.25], [0.98, 3.3, 8.47], [9.62, 6.95, 10.23], [2.24, 10.64, 0.87], [4.39, 7.25, 7.73], [8.58, 9.86, 6.46], [9.99, 1.32, 8.18], [9.78, 9.51, 0.95], [3.49, 2.5, 4.25], [4.77, 4.46, 2.54], [2.73, 2.84, 1.22], [7.66, 10.68, 10.19], [6.09, 0.05, 4.68], [9.05, 3.57, 3.12], [9.77, 5.77, 2.29], [1.31, 5.53, 9.9], [8.61, 4.05, 8.24], [7.1, 5.53, 3.28], [8.36, 2.83, 6.04], [7.98, 7.2, 1.51], [7.15, 7.72, 9.28], [1.26, 5.04, 2.21], [6.23, 5.1, 8.25], [1.86, 4.75, 4.8], [9.07, 4.65, 10.74], [7.99, 9.19, 3.38], [5.72, 8.72, 6.29], [6.57, 5.4, 0.19], [0.83, 0.05, 3.13], [9.74, 9.18, 9.02], [9.1, 0.8, 4.22], [9.79, 5.94, 4.77], [2.3, 10.62, 8.73], [10.42, 8.48, 3.57], [3.52, 7.64, 10.7], [7.14, 4.86, 5.94], [4.85, 10.37, 9.72], [5.37, 3.0, 6.25], [0.27, 3.45, 0.51], [4.72, 0.47, 6.94], [1.05, 2.65, 3.27], [6.24, 8.9, 0.8], [3.66, 4.85, 10.21], [0.44, 0.36, 6.18], [7.38, 7.42, 5.03], [8.39, 6.53, 7.39], [1.67, 7.91, 8.35], [9.83, 1.24, 1.58], [1.14, 1.4, 10.23], [10.71, 3.51, 5.57], [7.33, 0.3, 1.97], [2.07, 2.28, 6.51], [2.76, 5.31, 7.15], [4.96, 5.9, 5.36], [6.24, 2.44, 3.94], [3.47, 2.22, 9.53], [0.04, 5.52, 7.19]], "Ta": [[1.3, 4.19, 6.77], [3.34, 0.51, 10.31], [6.4, 9.05, 4.47], [4.8, 1.32, 5.3], [6.92, 3.15, 7.46], [6.23, 10.68, 0.53]]}}, "density": {"method": "The volume that VASP's r²SCAN+rVV10 gave after the learned potential's quench.", "known_error": "It was 4% from the measured density (root mean square) in 45 oxide glasses and dense films.", "g_per_cm3": 8.56}, "thermal_conductivity": {"method": "Calculated by the harmonic theory of Allen and Feldman, in r²SCAN+rVV10 without spin, by our plane-wave PAW DFT code. That relaxed the cell's atoms again at its volume, to 0.003 eV/Å, and found its force constants by perturbation theory, at 500 eV and Γ. They were interpolated to 4×4×4 wavevectors, with the long-ranged forces of the Born charges. A mode's diffusivity sums its couplings to the others by the heat flux, and we gave that sum's delta function a Gaussian's standard deviation of 1.1 meV, which is four spacings of the lower half of the modes. The modes have Bose–Einstein statistics, and the structure is frozen at every temperature. Anharmonicity, the long free paths of sound waves, any electrons' heat and a film's interfaces are left out.", "known_error": "It usually reads low, and it failed its check on films. For about 55 bulk oxide glasses at room temperature, it gave a median 0.8 of the measured value, and 0.65 to 1.1 for eight in ten. About a quarter of those were measured as diffusivities, which we multiplied by our own heat capacities. For 19 oxide and nitride films the median was 0.8 too, but that range was 0.5 to 1.6, and it predicted the changes between one laboratory's films no better than assuming none. In–Zn and In–Ga–Zn oxides read 0.45 to 0.75, and no oxide of Hf or Zr could be checked. Other temperatures are nearly unchecked, and the cold values can be much lower still, as Si₃N₄'s was at 100 K.", "cautions": ["Some of these results are doubtful; see the notes after them."], "at_300_k_w_per_m_k": 0.773, "along_x_y_and_z_at_300_k_w_per_m_k": [0.739, 0.795, 0.786], "by_temperature_w_per_m_k": {"100 K": 0.392, "150 K": 0.534, "200 K": 0.641, "250 K": 0.718, "300 K": 0.773, "400 K": 0.842, "500 K": 0.88, "600 K": 0.903}, "notes_on_the_results": {"cautions": ["In this cell, some interpolated modes away from Γ are imaginary, and are left out."]}}, "dielectric_response": {"method": "Perturbation theory in r²SCAN+rVV10 by our DFT code, on a shifted 2×2×2 mesh, with the ions' part from the harmonic modes at Γ. One soft mode can dominate that part in a cell.", "known_error": "These weren't themselves checked against measurements. In 356 oxide cells both constants were a median 2% above those of a method in VASP, whose static constant erred by about 25% against measured oxides. That one was 1.6 to 1.8 times too high for five of nine films with much La or Zr, and only 0.4 to 0.6 of the four highest measured constants, those of Nb₂O₅, SrTa₂O₆, LaLuO₃ and a bismuth borate.", "electronic_dielectric_constant": 4.4, "static_dielectric_constant": 21.4, "mean_born_charges_e": {"Hf": 4.91, "La": 4.34, "O": -2.48, "Ta": 5.5}}, "run_times": ["r²SCAN+rVV10 relaxation, perturbation theory with a field and Allen–Feldman sums in our DFT code (98 atoms): 791 s on 16 vCPUs (AMD EPYC)."]}